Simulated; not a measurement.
{"formula": "YCo2In", "space_group": "Pmma", "property": "altermagnetism and spin splitting", "method": {"name": "r²SCAN", "program": "dft", "known_error": "Its classing of a given order agreed with a second analysis for all 137 antiferromagnets in our tests, so it is as sure as the calculated order and structure."}, "notes": ["The remaining notes are on the crystal's structure and ground state.", "r²SCAN puts the magnetic metals Cr, Fe and Co too low in energy beside many of their compounds, so one that has been made can seem unstable, most of all where that element is among its competing phases.", "r²SCAN can give a metal moments that are too large, or that the real one lacks, and can choose the wrong order."], "caution": "The crystal's structure or ground state is in some doubt; see the notes after the results.", "values": {"is_altermagnet": false, "largest_spin_moment_within_a_sphere_μB": 1.92, "best_other_order_less_best_altermagnet_meV_per_magnetic_atom": -240}, "structure": {"cell": {"a": 4.981, "b": 4.001, "c": 7.289}, "sites": [["Y", "2e", 0.25, 0, 0.2918], ["Co", "2b", 0, 0.5, 0], ["Co", "2e", 0.25, 0, 0.9178], ["In", "2f", 0.25, 0.5, 0.6495]], "relaxed_in": "r²SCAN", "starting_structure": "a calculated one from the Materials Project"}, "ground_state": {"method": "r²SCAN", "program": "dft", "energy_above_hull_meV_per_atom": 23, "magnetic_order": "antiferromagnetic", "kind_of_order_is_decided_in_this_method": false}, "notes_on_the_results": {"notes": ["In the calculated order, spins are parallel out to 6.39 Å, and opposed in all of the Co2–Co2 pairs at 6.58 Å and in half of the Co1–Co2 pairs at 7.09 Å. An element's sites are numbered as they come in the structure. The real crystal's pattern can be another.", "It isn't an altermagnet, since a translation takes one spin's atoms to the other's, which makes the two spins' bands the same at every k-point. Of the orders that were searched, the best altermagnet lies 240 meV per Co higher. That compares the best order of each sort on the structure and k-points of the search's rougher runs, and so leaves out what each gains by relaxing.", "The remaining notes are on the crystal's structure and ground state.", "The magnetic order is undecided, since the lowest states are too close to rank with confidence."]}}